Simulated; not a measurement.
{"formula": "HoRe2", "space_group": "P6_3/mmc", "property": "Raman spectrum", "method": {"name": "harmonic modes at Γ, from force constants by perturbation theory in r²SCAN", "program": "Our DFT code, with our own scripts for the modes and their symmetries", "known_error": "In our tests on 8 metals, half of 23 measured Raman lines were met within 2.1%, but three were 13 to 15% off."}, "notes": ["The lines' areas aren't calculated.", "The k-points can move a metal's low modes far: in our tests a denser mesh raised one by half in one metal, and made a large imaginary one real in another.", "Our tests of these vibrations against measurement had no crystal with a partly filled 4f shell in the core.", "The values leave out spin–orbit coupling.", "The remaining notes are on the crystal's structure and ground state.", "Ho is calculated as trivalent, with its 4f electrons held in the core, so their moment and levels are left out. Its PAW file is pslibrary's, regenerated with an added f projector that was set by agreement with VASP.", "The ground state's values with spin–orbit coupling are our DFT code's without it, plus the changes that VASP finds in r²SCAN, since our DFT code can't add it with our PAW files that hold 4f electrons in the core."], "caution": "Some of these results are doubtful; see the notes after them.", "values": {"lines_allowed_by_symmetry": 7, "strongest_line_cm-1": null, "strongest_line_percent_of_area": null, "strongest_line_efficiency_1e-9_per_cm_per_sr": null, "total_efficiency_1e-9_per_cm_per_sr": null, "lines": [{"frequency_cm-1": 80, "symmetry": "E2g", "kinetic_energy_and_motion": "Re 93%"}, {"frequency_cm-1": 121, "symmetry": "E2g", "kinetic_energy_and_motion": "Re 62%, Ho 38%"}, {"frequency_cm-1": 124, "symmetry": "E1g", "kinetic_energy_and_motion": "Re 93%"}, {"frequency_cm-1": 141, "symmetry": "A1g", "kinetic_energy_and_motion": "Ho 98%"}, {"frequency_cm-1": 144, "symmetry": "E1g", "kinetic_energy_and_motion": "Ho 93%"}, {"frequency_cm-1": 164, "symmetry": "E2g", "kinetic_energy_and_motion": "Ho 55%, Re 45%"}, {"frequency_cm-1": 210, "symmetry": "A1g", "kinetic_energy_and_motion": "Re 98%"}], "optical_modes_by_where_symmetry_allows_them": {"Raman": "2A1g + 2E1g + 3E2g", "infrared": "2A2u + 3E1u", "neither Raman nor infrared": "A2g + 2B1g + B1u + 3B2u + 3E2u"}}, "structure": {"cell": {"a": 5.382, "c": 8.773}, "sites": [["Ho", "4f", "1/3", "2/3", 0.0617], ["Re", "2a", 0, 0, 0], ["Re", "6h", 0.8291, 0.6582, 0.25]], "relaxed_in": "r²SCAN", "starting_structure": "a calculated one from the Materials Project"}, "ground_state": {"method": "r²SCAN", "program": "our DFT code", "energy_above_hull_meV_per_atom": 0, "magnetic_order_without_4f_moments": "none"}, "notes_on_the_results": {"notes": ["In r²SCAN the crystal has no gap, so any laser would be in resonance.", "A separate calculation of its harmonic spectrum, by frozen waves, found no imaginary mode at its own wavevectors."]}, "run_times": {"this_property": ["Our DFT code, r²SCAN DFPT Γ-point phonons with their ground state (12 atoms, 486 k-points): 20 min on 16 vCPUs (Intel Xeon)."]}}